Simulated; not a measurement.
{"formula": "Y13Ru2", "space_group": "P-1", "property": "relaxed structure and formation energy", "method": {"name": "r²SCAN", "program": "dft", "known_error": "On alloys and other crystals with few anions or none in our tests, it missed measured formation enthalpies by 0.05 eV per atom and volumes by 1.5% on average. Its competing phases and elements may have used any of our builds. Put on one zero, their energies agreed within 0.13 meV per atom in nine of ten, but about one magnetic run in fifty ended in another state."}, "notes": ["A learned potential took the relaxation's first steps, and DFT finished it. No distortion of lower symmetry was looked for, except any that an order of spins or orbitals brings, so the crystal may be unstable against one.", "The hull is built from a list of measured and predicted phases of these elements, in the same method. Most of those were relaxed by a learned potential and then loosely by DFT, which in a few left the potential's cell as it was.", "In our tests the cohesive energies of 22 transition metals missed by 0.4 eV per atom on average, and a compound carries its elements' errors in proportion.", "The states at the Fermi level are averaged over about 0.1 eV.", "A label such as Y1 counts that element's sites, in the structure's order.", "The formation energy is relative to hcp Y (ferromagnetic in r²SCAN, unlike the real metal; the moments lower that metal by about 40 meV per Y atom) and hcp Ru.", "Our list of phases has no other structure of this formula, so none was compared.", "r²SCAN can give a metal moments that are too large, or that the real one lacks, and can choose the wrong order."], "values": {"formation_energy_eV_per_atom": -0.104, "energy_above_hull_meV_per_atom": 52, "cohesive_energy_eV_per_atom": 4.51, "band_gap_eV": 0.0, "states_at_fermi_level_per_eV_per_atom": 0.9, "unenhanced_sommerfeld_coefficient_mJ_per_K2_per_mol_of_atoms": 2.11, "density_g_per_cm3": 4.82, "volume_Å3_per_atom": 31.16, "magnetic_order": "antiferromagnetic", "kind_of_order_is_decided_in_this_method": true, "net_moment_μB_per_formula_unit": 0.0, "dimensions_of_bonding": 3, "is_polar": false, "nearest_neighbours_Å": {"Y–Ru": 2.7, "Y–Y": 3.56}, "neighbours": {"Y1": "2 Ru at 2.74 Å (180° apart) and 4 Y (2 at 3.60 and 2 at 3.64 Å)", "Y2 and Y6": "1 Ru at 2.70 to 2.72 Å and 8 Y at 3.56 to 3.69 Å", "Y3, Y5 and Y7": "1 Ru at 2.71 to 2.72 Å and 12 Y at 3.59 to 3.94 Å", "Y4": "12 Y at 3.64 to 3.74 Å [cuboctahedron]", "Ru": "6 Y at 2.70 to 2.74 Å [octahedron]"}, "lowest_mixture_of_other_formulas": [{"formula": "Y3Ru", "space_group": "Pnma", "share_of_atoms": 0.533, "formation_energy_eV_per_atom": -0.293, "structure_is_from": "the Materials Project"}, {"formula": "Y", "share_of_atoms": 0.467}], "energy_above_that_mixture_meV_per_atom": 52}, "structure": {"cell": {"a": 6.398, "b": 8.284, "c": 9.831, "alpha": 64.92, "beta": 89.17, "gamma": 82.53}, "sites": [["Y", "1a", 0, 0, 0], ["Y", "2i", 0.0643, 0.5238, 0.3132], ["Y", "2i", 0.1678, 0.0679, 0.6095], ["Y", "2i", 0.227, 0.6176, 0.9297], ["Y", "2i", 0.311, 0.1617, 0.2288], ["Y", "2i", 0.4003, 0.6788, 0.5536], ["Y", "2i", 0.4473, 0.2324, 0.8506], ["Ru", "2i", 0.1968, 0.8362, 0.2803]], "relaxed_in": "r²SCAN", "before_relaxation": {"source": "a calculated one from the Alexandria database", "space_group": "P-1", "cell": {"a": 6.392, "b": 8.19, "c": 9.774, "alpha": 65.3, "beta": 89.14, "gamma": 82.6}, "sites": [["Y", "1a", 0, 0, 0], ["Y", "2i", 0.058, 0.5196, 0.315], ["Y", "2i", 0.1732, 0.0649, 0.6098], ["Y", "2i", 0.222, 0.6207, 0.9327], ["Y", "2i", 0.3117, 0.1665, 0.2252], ["Y", "2i", 0.409, 0.6734, 0.557], ["Y", "2i", 0.446, 0.2296, 0.8527], ["Ru", "2i", 0.1966, 0.8348, 0.2833]]}}, "run_times": {"relaxation_and_ground_state": ["The learned potential PET-MAD, first guess at the structure, which DFT may not use (15 atoms): 19 s on 4 vCPUs (AMD EPYC).", "r²SCAN single point, 24 runs: from 14 s (15 atoms, 24 k-points, spin-polarised) to 6.7 min (30 atoms, 45 k-points, spin-polarised, light settings) on 16 vCPUs, summing to 40 min.", "r²SCAN relaxation, 2 runs (spin-polarised): 61 s (15 atoms, 96 k-points, 5 steps) and 3.1 min (30 atoms, 50 k-points, 4 steps) on 16 vCPUs (AMD EPYC).", "r²SCAN single point with band energies (30 atoms, 112 k-points, bands at 175 k-points, spin-polarised): 5.1 min on 16 vCPUs (AMD EPYC).", "Together these used 13 vCPU-hours."]}}